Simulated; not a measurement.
{"material": "amorphous SiO₂/largely crystalline HfO₂ with an oxide layer of 50% La and 50% Sc", "family": "dipole layers between amorphous silica and largely crystalline hafnia", "design": {"dopant": "La", "codopant": "Sc", "share": 50}, "added_cations_1e14_per_cm2": {"La": 3.63, "Sc": 3.63}, "method": "Learned potentials made this structure. NEP89 quenched the two films, and PET-MAD relaxed them, and then, with every mass set to 25 u, melted the middle of the stack at 5000 K, held it at 3200 K for 4.5 ps, cooled it to 1400 K in 9 ps and then to 100 K, and relaxed it. r²SCAN at 500 eV (PAW, Γ point, dipole correction) then relaxed it for up to 12 steps, towards 0.12 eV/Å. Atoms tagged 0 stayed where the potentials put them, and those tagged 2 moved as one body. The undoped stacks' and crystalline oxides' values were calculated beforehand in the DFT code, with the same PAW files. A threshold shift is the vacuum step of a blank, which is the same stack with a layer of HfO₂, less this stack's.", "check_against_measurements": "This method missed its check: for six elements, differences between mean shifts were 0.32 V off, where 0.25 was allowed and predicting no change gives 0.44. That supports a large change's direction, and not its size. The other quantities are unchecked. Measured with Sc alone, in other stacks: −0.05 V for a whole film of its oxide, with fixed charge taken out (Adachi et al., ECS Transactions 11(4), 157, 2007).", "limits": "There is no silicon channel, gate metal or fixed charge, and the layer was put at the interface by hand. The potentials have no explicit long-range electrostatics. PET-MAD's energies favour large dipoles more than r²SCAN's do, so it probably exaggerates differences between layers. The slab's free faces can set its gap. The melt's height is fixed by an assumed volume for each oxide, which the added thickness mostly repeats.", "note": "This is one small glass. Its step scatters from glass to glass by 0.6 to 1.2 V, depending on the layer, so only the mean of many is a prediction. A state's shares are as the DFT code divides it among the atoms, and another division would give other shares.", "zero_of_the_shifts": "The blank only adds HfO₂ to HfO₂, which should shift nothing, yet its vacuum step lies 0.26 ± 0.05 V from that of the stack with no layer, for an unknown cause. So the zero of these shifts is unsure by about that much, and those from the blank were mostly more negative than the measured ones.", "threshold_shift_of_all_cells_V": {"mean": -0.437, "standard_error": 0.065, "cells": 128, "mean_from_the_stack_with_no_layer": -0.172}, "r2SCAN": {"vacuum_step_hafnia_less_silica_eV": -1.601, "slab_gap_eV": 4.362, "highest_filled_state_shares": {"O": 0.94, "Si": 0.03, "Hf": 0.0, "Sc": 0.02, "La": 0.0}, "lowest_empty_state_shares": {"O": 0.39, "Si": 0.0, "Hf": 0.61, "Sc": 0.0, "La": 0.0}, "threshold_shift_V": -0.026, "largest_force_left_eV_per_angstrom": 0.106, "dopants": {"La": {"effective_coordination_number": 5.37, "oxygen_bond_angstrom": 2.437, "share_of_its_oxygens_on_Si": 0.52, "share_of_its_oxygens_on_Hf": 0.61}, "Sc": {"effective_coordination_number": 4.73, "oxygen_bond_angstrom": 2.08, "share_of_its_oxygens_on_Si": 0.61, "share_of_its_oxygens_on_Hf": 0.39}}, "Si_O_Si_bridges": 39, "oxygens_on_one_Si": 18, "O_O_bonds": 0}, "structure_from_the_learned_potentials": {"cell_angstrom": [10.5, 10.5, 29.0], "elements": "O O O Si O Si Si Si O O O O O O Si O Si Si O O O O O O Si O Si O O Si Si Si O Si O O O Si Si O O O O O O O O Si O O O Si O Si O O O O O O Si O Si O Si O Si O Si O Si O O O O O O O Hf O O O O O O Hf Hf Hf O Hf O Hf O O Hf O O O O O O O O O O Hf O O Hf O O O O Hf O Hf Hf O O O O Hf O Hf O O Hf O O O Hf Hf O O Hf Hf Hf Hf O Hf Hf O O Hf Sc O Sc O O O O La Sc O La O O La O O La O O Sc", "tags": "10100011111111100111100011000101010111110011101110101110000000100111000011211211212212221111122212121121122211221111222221211221111121222221222111111111111111111111", "positions_angstrom": [[3.153, 7.818, 9.601], [4.009, 0.845, 5.656], [0.791, 1.653, 12.208], [4.506, 9.771, 5.771], [3.148, 3.468, 6.123], [2.521, 4.906, 6.72], [4.432, 0.544, 14.975], [8.903, 2.988, 9.13], [9.876, 1.955, 14.874], [7.613, 5.584, 11.975], [8.973, 3.303, 12.365], [9.524, 10.305, 11.808], [0.894, 4.27, 11.456], [9.075, 7.756, 12.048], [5.415, 2.875, 16.875], [4.399, 2.02, 8.016], [7.486, 9.611, 5.962], [4.536, 0.91, 9.294], [3.571, 7.169, 17.182], [3.168, 10.493, 9.445], [5.303, 8.118, 13.569], [7.993, 0.663, 5.821], [10.472, 0.589, 6.205], [8.596, 8.468, 5.548], [5.426, 9.393, 12.576], [6.952, 9.411, 11.885], [9.773, 7.464, 6.104], [3.448, 8.718, 5.06], [9.188, 4.302, 8.233], [3.013, 9.248, 10.468], [3.411, 1.947, 6.718], [8.461, 6.584, 13.016], [0.634, 7.739, 5.214], [10.467, 2.952, 11.601], [2.069, 1.305, 7.377], [2.404, 6.045, 15.287], [1.844, 6.421, 12.852], [8.472, 9.145, 11.357], [2.09, 5.198, 13.913], [7.664, 3.431, 10.112], [2.666, 6.396, 6.012], [0.243, 10.16, 8.601], [8.694, 8.943, 9.763], [5.151, 0.238, 13.503], [9.762, 5.729, 13.387], [9.349, 5.873, 6.031], [5.742, 10.272, 9.35], [0.59, 0.002, 12.265], [0.431, 7.655, 10.091], [8.902, 1.745, 8.099], [4.657, 1.827, 10.583], [9.834, 4.478, 6.745], [4.521, 5.646, 10.398], [7.519, 3.934, 11.666], [10.091, 2.522, 10.103], [1.863, 9.152, 6.9], [10.144, 7.732, 7.681], [6.03, 9.548, 5.189], [9.42, 3.087, 5.939], [0.948, 4.583, 6.894], [9.185, 1.55, 6.499], [3.348, 5.159, 8.077], [4.174, 6.569, 9.155], [7.209, 9.273, 7.525], [2.166, 7.961, 5.785], [6.06, 3.687, 12.274], [10.169, 8.631, 9.046], [7.563, 7.18, 14.151], [1.078, 0.036, 7.261], [4.611, 9.432, 7.369], [5.838, 8.989, 8.323], [5.655, 7.423, 8.712], [4.275, 9.215, 11.473], [5.933, 4.266, 20.389], [1.826, 4.285, 23.888], [6.26, 6.975, 16.349], [0.704, 0.529, 20.208], [4.265, 0.776, 23.938], [9.721, 10.37, 15.241], [0.675, 7.748, 20.224], [1.861, 2.538, 21.931], [4.874, 4.335, 16.28], [1.825, 0.785, 23.884], [7.077, 7.78, 23.889], [9.329, 4.646, 16.575], [5.702, 4.279, 22.415], [0.454, 4.282, 22.412], [8.37, 6.028, 23.512], [0.336, 0.583, 16.773], [10.045, 4.489, 18.531], [4.893, 2.483, 18.363], [2.047, 6.191, 19.871], [2.853, 0.94, 14.952], [4.267, 4.278, 23.939], [5.702, 0.777, 22.416], [9.515, 0.781, 23.94], [0.615, 9.953, 13.803], [1.863, 9.53, 21.93], [6.353, 7.748, 20.179], [9.518, 4.28, 23.938], [10.258, 8.467, 16.194], [3.288, 4.91, 18.979], [9.834, 2.533, 22.122], [3.313, 0.448, 19.398], [6.948, 3.254, 17.357], [8.369, 9.528, 23.514], [9.839, 9.533, 22.125], [4.586, 2.528, 22.125], [7.151, 9.759, 19.677], [9.051, 9.298, 18.893], [7.112, 6.03, 21.929], [9.837, 6.03, 22.119], [1.045, 3.99, 14.369], [7.301, 5.786, 19.924], [0.134, 2.621, 18.478], [10.242, 7.866, 18.102], [8.368, 2.53, 23.515], [4.587, 9.527, 22.122], [7.113, 9.524, 21.931], [7.077, 4.282, 23.885], [1.827, 7.779, 23.882], [5.157, 7.567, 18.317], [1.863, 6.027, 21.926], [3.112, 5.113, 16.978], [8.133, 1.145, 19.109], [4.587, 6.028, 22.122], [0.451, 0.784, 22.415], [5.967, 0.794, 20.317], [2.232, 3.324, 16.937], [0.964, 6.071, 18.061], [2.277, 9.444, 19.863], [6.679, 2.575, 19.542], [9.519, 7.778, 23.935], [8.343, 4.042, 19.549], [0.454, 7.779, 22.41], [5.705, 7.777, 22.415], [3.118, 6.027, 23.511], [3.117, 2.529, 23.514], [4.267, 7.777, 23.939], [10.038, 0.735, 18.635], [3.118, 9.526, 23.513], [7.111, 2.528, 21.932], [7.074, 0.779, 23.885], [7.351, 5.225, 16.71], [9.41, 3.934, 14.588], [5.256, 1.744, 15.738], [1.374, 2.19, 15.534], [3.472, 4.466, 13.409], [1.461, 9.018, 18.078], [8.747, 6.385, 18.514], [3.494, 7.763, 19.773], [2.285, 8.586, 15.817], [6.432, 8.63, 15.283], [1.698, 9.668, 11.393], [3.724, 3.681, 11.17], [6.078, 5.766, 18.398], [7.854, 9.977, 15.254], [5.561, 5.59, 13.766], [7.375, 4.552, 14.844], [0.748, 4.557, 20.24], [2.58, 2.524, 19.45], [6.128, 9.271, 18.081], [4.518, 9.606, 15.746], [0.414, 6.334, 11.592]]}, "structure_after_r2SCAN": {"cell_angstrom": [10.5, 10.5, 29.0], "elements": "O O O Si O Si Si Si O O O O O O Si O Si Si O O O O O O Si O Si O O Si Si Si O Si O O O Si Si O O O O O O O O Si O O O Si O Si O O O O O O Si O Si O Si O Si O Si O Si O O O O O O O Hf O O O O O O Hf Hf Hf O Hf O Hf O O Hf O O O O O O O O O O Hf O O Hf O O O O Hf O Hf Hf O O O O Hf O Hf O O Hf O O O Hf Hf O O Hf Hf Hf Hf O Hf Hf O O Hf Sc O Sc O O O O La Sc O La O O La O O La O O Sc", "tags": "10100011111111100111100011000101010111110011101110101110000000100111000011211211212212221111122212121121122211221111222221211221111121222221222111111111111111111111", "positions_angstrom": [[3.292, 7.751, 9.708], [4.009, 0.845, 5.656], [1.121, 1.624, 12.03], [4.506, 9.771, 5.771], [3.148, 3.468, 6.123], [2.521, 4.906, 6.72], [5.088, 0.664, 14.998], [9.035, 2.97, 9.124], [10.518, 1.994, 14.923], [8.047, 5.521, 11.947], [9.391, 3.262, 12.349], [9.788, 10.291, 11.812], [1.257, 4.243, 11.379], [9.463, 7.752, 12.011], [6.196, 2.993, 16.814], [4.399, 2.02, 8.016], [7.486, 9.611, 5.962], [4.61, 0.922, 9.293], [4.515, 7.238, 17.063], [3.285, 10.459, 9.505], [5.574, 8.135, 13.69], [7.993, 0.663, 5.821], [10.472, 0.589, 6.205], [8.596, 8.468, 5.548], [5.715, 9.351, 12.615], [7.229, 9.308, 11.926], [9.773, 7.464, 6.104], [3.448, 8.718, 5.06], [9.188, 4.302, 8.233], [3.239, 9.199, 10.525], [3.411, 1.947, 6.718], [8.894, 6.547, 12.942], [0.634, 7.739, 5.214], [10.809, 2.939, 11.461], [2.069, 1.305, 7.377], [3.021, 6.178, 15.266], [2.316, 6.386, 12.779], [8.745, 9.108, 11.381], [2.633, 5.295, 13.938], [7.882, 3.333, 10.214], [2.666, 6.396, 6.012], [0.243, 10.16, 8.601], [8.831, 8.897, 9.79], [5.619, 0.257, 13.483], [10.234, 5.751, 13.305], [9.349, 5.873, 6.031], [5.806, 10.276, 9.336], [0.864, -0.006, 12.21], [0.63, 7.626, 9.994], [8.902, 1.745, 8.099], [4.801, 1.832, 10.577], [9.834, 4.478, 6.745], [4.694, 5.554, 10.322], [7.897, 3.867, 11.748], [10.35, 2.586, 9.967], [1.863, 9.152, 6.9], [10.144, 7.732, 7.681], [6.03, 9.548, 5.189], [9.42, 3.087, 5.939], [0.948, 4.583, 6.894], [9.185, 1.55, 6.499], [3.348, 5.159, 8.077], [4.25, 6.505, 9.141], [7.209, 9.273, 7.525], [2.166, 7.961, 5.785], [6.493, 3.643, 12.463], [10.276, 8.604, 9.037], [7.939, 7.202, 14.001], [1.078, 0.036, 7.261], [4.611, 9.432, 7.369], [5.838, 8.989, 8.323], [5.655, 7.423, 8.712], [4.512, 9.209, 11.547], [6.953, 4.27, 20.378], [2.914, 4.316, 23.882], [7.217, 7.115, 16.435], [1.712, 0.57, 20.211], [5.352, 0.807, 23.932], [10.362, 10.424, 15.311], [1.68, 7.786, 20.226], [2.949, 2.57, 21.925], [5.594, 4.439, 16.259], [2.912, 0.816, 23.878], [8.165, 7.811, 23.882], [10.183, 4.672, 16.552], [6.79, 4.31, 22.408], [1.542, 4.313, 22.406], [9.458, 6.059, 23.506], [1.113, 0.65, 16.774], [11.007, 4.501, 18.466], [5.749, 2.552, 18.314], [3.016, 6.23, 19.874], [3.494, 1.002, 15.026], [5.355, 4.309, 23.932], [6.79, 0.808, 22.41], [10.603, 0.812, 23.934], [1.035, 10.051, 13.763], [2.951, 9.561, 21.924], [7.324, 7.773, 20.177], [10.606, 4.311, 23.932], [11.027, 8.549, 16.25], [4.221, 4.977, 18.914], [10.921, 2.564, 22.116], [4.276, 0.486, 19.329], [7.756, 3.317, 17.247], [9.456, 9.559, 23.508], [10.926, 9.564, 22.118], [5.673, 2.559, 22.119], [8.087, 9.791, 19.658], [10.001, 9.324, 18.985], [8.2, 6.062, 21.923], [10.924, 6.062, 22.113], [1.622, 4.079, 14.395], [8.265, 5.818, 19.906], [1.051, 2.631, 18.524], [11.154, 7.917, 18.119], [9.455, 2.561, 23.509], [5.675, 9.558, 22.116], [8.201, 9.556, 21.925], [8.165, 4.313, 23.879], [2.914, 7.81, 23.876], [6.087, 7.59, 18.284], [2.951, 6.058, 21.92], [3.814, 5.251, 16.954], [9.051, 1.171, 18.976], [5.675, 6.059, 22.116], [1.539, 0.815, 22.409], [6.962, 0.858, 20.303], [2.928, 3.468, 16.921], [1.928, 6.13, 18.027], [3.245, 9.501, 19.828], [7.608, 2.61, 19.412], [10.606, 7.809, 23.929], [9.268, 4.063, 19.391], [1.542, 7.81, 22.404], [6.793, 7.808, 22.409], [4.206, 6.058, 23.504], [4.205, 2.561, 23.507], [5.355, 7.808, 23.933], [10.974, 0.744, 18.665], [4.206, 9.558, 23.506], [8.198, 2.56, 21.926], [8.162, 0.81, 23.879], [8.247, 5.316, 16.727], [10.047, 3.942, 14.537], [5.953, 1.895, 15.649], [2.008, 2.27, 15.599], [3.992, 4.51, 13.477], [2.352, 9.106, 18.061], [9.722, 6.428, 18.544], [4.436, 7.801, 19.706], [3.13, 8.696, 15.786], [7.07, 8.682, 15.225], [1.904, 9.534, 11.415], [3.936, 3.682, 11.252], [7.014, 5.787, 18.406], [8.504, 9.989, 15.223], [6.092, 5.534, 13.884], [8.112, 4.663, 14.876], [1.72, 4.6, 20.213], [3.508, 2.57, 19.421], [7.026, 9.318, 18.107], [5.279, 9.782, 15.842], [0.845, 6.359, 11.54]]}, "run_times": ["melt and quench of 2 cells with the learned potential PET-MAD, 64 runs (164 atoms): 2,180 to 5,998 s each on 4 vCPUs (AMD EPYC, Intel Xeon).", "r²SCAN relaxation, 128 runs (164 atoms): 141 to 934 s each on 16 vCPUs (AMD EPYC, Intel Xeon).", "HSE06 single point, 4 runs (164 atoms): 595 to 769 s each on 16 vCPUs (AMD EPYC, Intel Xeon)."]}